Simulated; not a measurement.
{"series": "A vacancy of O (3-fold in the interior), in a stack of monoclinic HfO₂(010) between TiN(001) electrodes with 3.7 more O per nm², by its depth", "what_changes": "its depth", "about": "These values are gathered from the members' own records, and the series may have further members that aren't given here. A pair of members is compared in the methods that have both. The methods disagree on it if two put it in opposite orders, each by more than any stated margin, and it's otherwise too close to tell if one is within that margin. Signs are counted likewise. A percentage is null where the mean size is within the margin. Agreement between methods doesn't show that they're right.", "quantities": [{"quantity": "the formation energy at the electrode's Fermi level, with atoms from their elements, in eV", "methods_and_checks": ["Plane-wave PAW DFT, with waves that fade out about a cutoff of 510 eV and end at 561, a shifted 2×2×1 k-mesh and 0.2 eV of Gaussian smearing, extrapolated to none. The meta-GGA r²SCAN relaxed all the atoms, and so did the screened hybrid HSE06 for a defect that was put over 3.5 Å into the oxide. The other values, with the meta-GGA LAK's and the GGA PBEsol's, are single points on r²SCAN's structures. Each functional's last run had a search for lower electronic states, and a free spin unless a note says otherwise. A hybrid gives the oxide the widest gap of these, and is the least suited to the metal. Against 10 measured barriers for electrons, in stacks with stoichiometric interfaces, HSE06 was 1.34 eV off on average (42% of their size), mostly too low. That failed our check, as it did no better between like cases than predicting no change. Against 8 measured barriers for electrons, in stacks with oxidised interfaces, HSE06 was 0.80 eV off on average (25% of their size), mostly too low. That failed our check, as it did no better between like cases than predicting no change. A defect's shift of the barrier had the measured sign in 9 of 9 cases in HSE06, as a median over sites, though 7 of those medians were under 0.1 eV. No formation energy or size of a shift was checked. The cell is neutral, so any charge on the defect comes from the electrodes, whose Fermi level sets it. Every value is for this cell's 9.4 × 10¹³ defects per cm², with no correction to a lone defect. Inside the oxide that density favours smaller charges, lowers a positive defect's levels and raises a negative one's. No value has vibrations or temperature. "], "members": [{"member": "2.0 Å from the electrode's outer plane at interface 1, where O126 had two Hf and one Ti", "note": "It's only metastable here: a relaxation in which the vacancy hopped or its surroundings rebonded gave a lower formation energy, of about 5.41 eV in r²SCAN. In r²SCAN the bonding also changed over 5 Å from the defect (O258–Hf278), which is particular to this model, and the bands' shifts include that dipole.", "HSE06": 5.99, "LAK": 6.33, "r²SCAN": 6.06, "PBEsol": 5.4}, {"member": "4.7 Å from the electrode's outer plane at interface 1, in the monoclinic HfO₂, where O152 had three Hf", "note": "Its charge state is +2 in HSE06, LAK and r²SCAN. In HSE06 and r²SCAN the bonding also changed over 5 Å from the defect (N21–Hf278, N116–Hf130 and O258–Hf278), which is particular to this model, and the bands' shifts include that dipole. Atoms there moved by up to 0.7 Å, so in another cell the energy could differ by half an eV or more. ", "HSE06": 4.63, "LAK": 4.86, "r²SCAN": 4.61}, {"member": "6.7 Å from the electrode's outer plane at interface 1, in the monoclinic HfO₂, where O163 had three Hf", "note": "Its charge state is +2 in HSE06, LAK and r²SCAN. In HSE06 and r²SCAN the bonding also changed over 5 Å from the defect (8 bonds), which is particular to this model, and the bands' shifts include that dipole. By a continuum model that is good to about a factor of two, with a charge of +2 its periodic copies raise the formation energy by roughly 0.2 eV, against a lone defect's between the same electrodes.", "HSE06": 5.69, "LAK": 5.7, "r²SCAN": 5.6}, {"member": "10.0 Å from the electrode's outer plane at interface 1, in the monoclinic HfO₂, where O198 had three Hf", "note": "Its charge state is +1 in HSE06, LAK and r²SCAN. In HSE06 and r²SCAN the bonding also changed over 5 Å from the defect (N21–Hf278, N116–Hf130, Hf130–O149 and O258–Hf278), which is particular to this model, and the bands' shifts include that dipole. In HSE06 charge +2 is only 0.03 eV higher. In LAK charge +2 is only 0.19 eV higher, and may well be the lower for a lone defect. In r²SCAN charge +2 is as low, within 0.01 eV, and may well be the lower for a lone defect.", "HSE06": 6.25, "LAK": 6.29, "r²SCAN": 6.27}, {"member": "9.2 Å from the electrode's outer plane at interface 2, in the monoclinic HfO₂, where O221 had three Hf", "note": "Its charge state is +2 in HSE06 and r²SCAN and +1 in LAK. In HSE06 and r²SCAN the bonding also changed over 5 Å from the defect (11 bonds), which is particular to this model, and the bands' shifts include that dipole. In HSE06 charge +1 is only 0.08 eV higher. In LAK charge +2 is only 0.16 eV higher, and may well be the lower for a lone defect. By a continuum model that is good to about a factor of two, with a charge of +2 its periodic copies raise the formation energy by roughly 0.3 eV, against a lone defect's between the same electrodes.", "HSE06": 6.16, "LAK": 6.26, "r²SCAN": 6.11}, {"member": "6.7 Å from the electrode's outer plane at interface 2, in the monoclinic HfO₂, where O246 had three Hf", "note": "Its charge state is +2 in HSE06, LAK and r²SCAN. In HSE06 and r²SCAN the bonding also changed over 5 Å from the defect (6 bonds), which is particular to this model, and the bands' shifts include that dipole. By a continuum model that is good to about a factor of two, with a charge of +2 its periodic copies raise the formation energy by roughly 0.2 eV, against a lone defect's between the same electrodes.", "HSE06": 5.78, "LAK": 5.95, "r²SCAN": 5.72}, {"member": "4.7 Å from the electrode's outer plane at interface 2, in the monoclinic HfO₂, where O259 had three Hf", "note": "Its charge state is +1 in HSE06, LAK and r²SCAN. It's only metastable here: a relaxation in which the vacancy hopped or its surroundings rebonded gave a lower formation energy, of about 3.98 eV in r²SCAN. In HSE06 and r²SCAN the bonding also changed over 5 Å from the defect (N21–Hf278 and Hf130–O149), which is particular to this model, and the bands' shifts include that dipole. In HSE06 charge 0 is only 0.03 eV higher.", "HSE06": 6.33, "LAK": 6.3, "r²SCAN": 6.32}, {"member": "2.0 Å from the electrode's outer plane at interface 2, where O293 had two Hf and one Ti", "note": "In every relaxation with r²SCAN the vacancy hopped or its surroundings rebonded, so those values are of what it became. The place, bonds and peaks given are the first site's, and it may now lie several Å from there. In r²SCAN O263 has left its site, 4.5 Å from the electrode's outer plane at interface 2, in the monoclinic HfO₂, for a place 2.6 Å away and 1.9 Å from the electrode's outer plane at interface 2. So the values are of the defect together with that rearrangement. In r²SCAN the bonding also changed over 5 Å from the defect (Hf130–O149), which is particular to this model, and the bands' shifts include that dipole.", "HSE06": 4.1, "LAK": 4.15, "r²SCAN": 4.0, "PBEsol": 3.49}], "agreement": {"margin": 0.05, "all methods": {"on_each_member's_sign": {"agree": 8, "disagree": 0}, "on_each_pair's_order": {"agree": 22, "disagree": 1, "too_close_to_tell": 5}}, "LAK against HSE06": {"on_each_member's_sign": {"agree": 8, "disagree": 0}, "on_each_pair's_order": {"agree": 22, "disagree": 1, "too_close_to_tell": 5}, "mean_difference": 0.114, "mean_absolute_difference_as_percent_of_the_mean_size": 2.2, "mean_absolute_difference_in_changes_between_members_as_percent_of_their_mean_size": 16.3}, "r²SCAN against HSE06": {"on_each_member's_sign": {"agree": 8, "disagree": 0}, "on_each_pair's_order": {"agree": 26, "disagree": 0, "too_close_to_tell": 2}, "mean_difference": -0.03, "mean_absolute_difference_as_percent_of_the_mean_size": 0.9, "mean_absolute_difference_in_changes_between_members_as_percent_of_their_mean_size": 7.6}, "PBEsol against HSE06": {"on_each_member's_sign": {"agree": 2, "disagree": 0}, "on_each_pair's_order": {"agree": 1, "disagree": 0}, "mean_difference": -0.6, "mean_absolute_difference_as_percent_of_the_mean_size": 11.9, "mean_absolute_difference_in_changes_between_members_as_percent_of_their_mean_size": 1.1}}}]}